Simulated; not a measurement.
{"material": "ScAg₄ on 3C-SiC(110)", "family": "contacts to silicon carbide", "design": {"semiconductor": "3C-SiC", "face": "(110)", "contact": "ScAg4"}, "name": "ScAg₄ on 3C-SiC(110)", "semiconductor": "3C-SiC", "semiconductor_face": "(110)", "contact": "ScAg4", "contact_structure": "relaxed from COD 2105374", "contact_space_group": "I4/m", "spin": "none, so any magnetic order is left out", "terminating_element": null, "segregated_element": null, "method": "Periodic cells of alternating semiconductor and contact, each with two interfaces and its own orientation of the contact, which takes the strain. The learned potential PET-MAD chose each cell's endings and arrangement. Our DFT code then relaxed all but the semiconductor's middle in r²SCAN (PAW, 480 eV). A barrier joins r²SCAN's Fermi level to the bulk's HSE06 band edges through the electrostatic potential in that middle, with spin–orbit coupling in the valence edge. It and the interface energy are means of the cell's two interfaces. The interface energy is against the bulk semiconductor and the strained contact, whose strain energy is the learned potential's, at the chemical potentials given, which are in the middle of any range that is left free, and against the pure element for any added atoms. That with no reservoir has each cell at the potentials that favour it least, of those that the two crystals allow. A relaxation has settled once its forces are under 0.12 eV/Å and the next step promises under 0.03 eV, or once they are under 0.35 eV/Å and two steps have gained under 0.03 eV.", "check_against_measurements": {"summary": "This method failed its comparison with measurements on such contacts. Against 8 published barriers of cleanly laid or reacted contacts on bare 6H-SiC, it was 0.39 eV off (root mean square), and 0.18 eV too high on average. Seven more, on oxygen-covered 3C-SiC, were 0.71 eV too low. Over all 15, the difference between two contacts was 0.51 eV off, which is worse than the 0.41 eV of predicting none, and had the right sign in only 12 of 23 pairs that differ by 0.2 eV or more. Most compounds, and interface energies, are unchecked. The calculated gaps are 0.11 to 0.14 eV under the measured ones in Hara's thesis (Kyoto University). So these values are this method's, and aren't known to be a real contact's.", "properties": {}}, "notes": ["every interface is clean and at 0 K; the search lets the outer 3 to 4 Å of each crystal mix, which for a reactive metal can take up most or all of the contact, as that may be only 11 Å thick", "the search is short and can miss the lowest arrangement, and the barriers have no image lowering or band bending", "the k-mesh is shifted to leave out the zone's centre, so states at a band's very edge aren't sampled; a negative barrier means that the Fermi level lies in the band, and its size is rough", "VASP supplied the band edges' small steps from the k-mesh to the true extrema, and the spin–orbit shift"], "electron_barrier_eV": 0.67, "hole_barrier_eV": 1.55, "hse06_band_gap_eV": 2.22, "interface_energy_J_per_m2": 1.85, "interface_energy_with_no_reservoir_J_per_m2": 2.12, "values_are": "means over the cells", "cells_without_a_result": 0, "barrier_standard_error_eV": 0.16, "barrier_standard_error_is": "from the 0.27 eV by which such a contact's cells usually scatter", "chemical_potentials_against_the_elements_eV": {"Si": -0.36, "C": -0.36, "Sc": -0.49, "Ag": -0.12}, "cells": [{"contact_face": "(101)", "contact_strains_percent": [4.7, -0.0], "area_angstrom2": 53.6, "formula": "C48Ag34Sc13Si48", "electron_barrier_eV": 0.71, "hole_barrier_eV": 1.51, "interface_energy_J_per_m2": 1.85, "k_mesh": [6, 4, 1], "largest_force_eV_per_angstrom": 0.094, "relaxation_settled": true, "thickest_mixed_layer_angstrom": 0.0, "contact_atoms": 47, "contact_atoms_over_3.6_angstrom_from_the_semiconductors": 34, "structure_from_the_learned_potential": {"lattice_angstrom": [[3.079, 4.354, 0.0], [-9.236, 4.354, 0.0], [-1.601, 2.665, 35.355]], "species": ["Ag", "Ag", "Ag", "Ag", "Ag", "Ag", "Ag", "Sc", "Sc", "Ag", "Sc", "C", "Si", "Si", "C", "C", "Si", "Si", "C", "C", "C", "Si", "C", "Si", "Si", "Si", "C", "Si", "C", "Si", "C", "Si", "C", "Si", "C", "Si", "C", "Si", "C", "Si", "C", "Si", "C", "Si", "C", "Si", "C", "Si", "C", "Si", "C", "Si", "C", "Si", "C", "Si", "C", "Si", "C", "Si", "C", "Si", "C", "Si", "C", "Si", "C", "Si", "C", "Si", "C", "Si", "C", "Si", "C", "Si", "C", "Si", "C", "Si", "C", "Si", "C", "Si", "C", "Si", "C", "Si", "C", "Si", "C", "C", "C", "Si", "Si", "Si", "C", "Si", "C", "Si", "Si", "Si", "C", "C", "C", "Si", "C", "Sc", "Sc", "Sc", "Sc", "Ag", "Ag", "Ag", "Ag", "Ag", "Ag", "Ag", "Ag", "Sc", "Sc", "Ag", "Ag", "Ag", "Ag", "Ag", "Ag", "Ag", "Ag", "Sc", "Sc", "Ag", "Ag", "Ag", "Ag", "Ag", "Ag", "Ag", "Ag", "Sc", "Sc", "Ag", "Ag"], "cartesian_positions_angstrom": [[-2.462, 4.336, -13.073], [-7.233, 6.362, -12.957], [-3.044, 1.384, -12.518], [-7.634, 3.678, -12.384], [-0.592, 2.217, -11.393], [-5.175, 5.557, -11.196], [-2.536, 6.483, -11.056], [1.954, 3.654, -10.643], [-3.203, 3.613, -10.448], [-0.529, 4.832, -10.067], [-7.395, 4.424, -9.716], [-6.099, 7.706, -8.545], [-4.682, 6.403, -8.506], [-1.517, 2.233, -8.49], [0.002, 3.341, -8.458], [-6.225, 3.17, -8.42], [-4.66, 2.203, -8.388], [1.556, 2.35, -8.394], [-3.102, 3.241, -8.382], [-7.675, 5.442, -6.97], [-1.525, 1.1, -6.959], [0.007, 0.022, -6.972], [-4.646, 5.384, -6.923], [-6.17, 4.301, -6.925], [0.002, 4.384, -6.93], [-3.084, 4.331, -6.91], [-1.556, 5.423, -6.896], [-4.63, 6.521, -5.394], [-6.172, 3.25, -5.376], [-1.544, 6.529, -5.37], [-3.081, 3.258, -5.37], [-7.69, 6.541, -5.392], [-6.15, 7.632, -5.417], [-1.531, 2.182, -5.392], [0.009, 3.272, -5.395], [-6.157, 4.354, -3.848], [-4.618, 5.442, -3.848], [-3.079, 4.354, -3.848], [-1.539, 5.442, -3.848], [-9.236, 4.354, -3.848], [-7.696, 5.442, -3.848], [0.0, 4.354, -3.848], [-1.539, 1.088, -3.848], [-4.618, 6.531, -2.309], [-6.157, 3.265, -2.309], [-4.618, 2.177, -2.309], [-3.079, 3.265, -2.309], [-7.696, 6.531, -2.309], [-6.157, 7.619, -2.309], [-1.539, 2.177, -2.309], [0.0, 3.265, -2.309], [-6.157, 4.354, -0.77], [-4.618, 5.442, -0.77], [-3.079, 4.354, -0.77], [-1.539, 5.442, -0.77], [-6.157, 8.708, -0.77], [-7.696, 5.442, -0.77], [0.0, 4.354, -0.77], [-1.539, 1.088, -0.77], [-4.618, 6.531, 0.77], [-6.157, 3.265, 0.77], [-4.618, 2.177, 0.77], [-3.079, 3.265, 0.77], [-7.696, 6.531, 0.77], [-6.157, 7.619, 0.77], [-1.539, 2.177, 0.77], [0.0, 3.265, 0.77], [-6.157, 4.354, 2.309], [-4.618, 5.442, 2.309], [-3.079, 4.354, 2.309], [-1.539, 5.442, 2.309], [-9.236, 4.354, 2.309], [-7.696, 5.442, 2.309], [0.0, 4.354, 2.309], [-1.539, 1.088, 2.309], [-4.618, 6.531, 3.848], [-6.157, 3.265, 3.848], [-4.618, 2.177, 3.848], [-3.079, 3.265, 3.848], [-7.696, 6.531, 3.848], [-6.157, 7.619, 3.848], [-1.539, 2.177, 3.848], [0.0, 3.265, 3.848], [-6.15, 4.362, 5.405], [-4.613, 5.455, 5.403], [-3.084, 4.357, 5.374], [-1.55, 5.44, 5.385], [-9.225, 4.357, 5.382], [-7.688, 5.454, 5.412], [-0.013, 4.345, 5.381], [-1.543, 1.063, 5.376], [-3.076, 3.21, 6.86], [-0.032, 3.218, 6.91], [-4.633, 2.171, 6.928], [-1.559, 2.114, 6.929], [1.555, 2.206, 6.961], [-6.133, 7.645, 6.938], [-4.602, 6.544, 6.968], [-6.152, 3.289, 6.975], [0.041, 0.159, 8.409], [-0.092, 4.337, 8.415], [-3.082, 4.23, 8.413], [-1.546, 5.452, 8.464], [-4.54, 5.444, 8.481], [-1.615, 1.042, 8.469], [-6.126, 4.485, 8.51], [-7.674, 5.583, 8.57], [-3.018, 6.378, 9.791], [1.728, 3.043, 10.022], [-2.66, 2.058, 10.174], [-7.785, 4.488, 10.748], [-0.615, 3.817, 11.367], [-5.31, 5.973, 11.49], [-0.991, 0.885, 12.172], [-5.618, 3.132, 12.27], [-3.093, 4.55, 12.58], [1.477, 2.346, 12.822], [-0.479, 5.944, 13.318], [-5.139, 8.107, 13.559], [-5.662, 5.216, 14.209], [-1.07, 3.06, 14.138], [-3.107, 6.551, 14.858], [1.491, 4.437, 14.852], [-3.64, 3.611, 15.468], [0.969, 1.484, 15.547], [-5.689, 7.268, 16.252], [-1.058, 5.092, 16.181], [-6.196, 4.312, 16.916], [-1.579, 2.14, 16.893], [-3.632, 5.706, 17.558], [0.981, 3.554, 17.564], [-4.164, 2.756, 18.256], [-8.779, 4.965, 18.284], [-1.592, 4.169, 18.938], [-6.185, 6.412, 18.972], [-6.69, 3.487, 19.631], [-2.118, 1.242, 19.623], [-4.137, 4.832, 20.251], [0.476, 2.683, 20.263], [-1.624, 6.14, 21.053], [-6.225, 8.493, 21.086], [-2.159, 3.187, 21.692], [-6.678, 5.671, 21.711]]}, "structure_relaxed_in_r2scan": {"lattice_angstrom": [[3.079, 4.354, 0.0], [-9.236, 4.354, 0.0], [-1.66, 2.67, 35.304]], "species": ["Ag", "Ag", "Ag", "Ag", "Ag", "Ag", "Ag", "Sc", "Sc", "Ag", "Sc", "C", "Si", "Si", "C", "C", "Si", "Si", "C", "C", "C", "Si", "C", "Si", "Si", "Si", "C", "Si", "C", "Si", "C", "Si", "C", "Si", "C", "Si", "C", "Si", "C", "Si", "C", "Si", "C", "Si", "C", "Si", "C", "Si", "C", "Si", "C", "Si", "C", "Si", "C", "Si", "C", "Si", "C", "Si", "C", "Si", "C", "Si", "C", "Si", "C", "Si", "C", "Si", "C", "Si", "C", "Si", "C", "Si", "C", "Si", "C", "Si", "C", "Si", "C", "Si", "C", "Si", "C", "Si", "C", "Si", "C", "C", "C", "Si", "Si", "Si", "C", "Si", "C", "Si", "Si", "Si", "C", "C", "C", "Si", "C", "Sc", "Sc", "Sc", "Sc", "Ag", "Ag", "Ag", "Ag", "Ag", "Ag", "Ag", "Ag", "Sc", "Sc", "Ag", "Ag", "Ag", "Ag", "Ag", "Ag", "Ag", "Ag", "Sc", "Sc", "Ag", "Ag", "Ag", "Ag", "Ag", "Ag", "Ag", "Ag", "Sc", "Sc", "Ag", "Ag"], "cartesian_positions_angstrom": [[-2.462, 4.263, -13.095], [-7.158, 6.324, -12.963], [-3.044, 1.303, -12.519], [-7.627, 3.657, -12.374], [-0.595, 2.287, -11.484], [-5.085, 5.552, -11.131], [-2.426, 6.486, -11.126], [2.002, 3.604, -10.642], [-3.099, 3.621, -10.424], [-0.468, 4.839, -10.018], [-7.381, 4.406, -9.712], [-6.108, 7.715, -8.564], [-4.68, 6.378, -8.532], [-1.528, 2.22, -8.477], [-0.015, 3.316, -8.431], [-6.224, 3.162, -8.418], [-4.652, 2.207, -8.413], [1.542, 2.33, -8.412], [-3.097, 3.252, -8.381], [-7.676, 5.452, -6.951], [-1.534, 1.09, -6.949], [0.008, 0.023, -6.977], [-4.654, 5.388, -6.923], [-6.174, 4.296, -6.923], [-0.01, 4.38, -6.921], [-3.084, 4.348, -6.909], [-1.556, 5.437, -6.899], [-4.632, 6.52, -5.398], [-6.174, 3.25, -5.371], [-1.545, 6.534, -5.375], [-3.082, 3.263, -5.371], [-7.69, 6.545, -5.391], [-6.151, 7.633, -5.415], [-1.537, 2.183, -5.394], [0.004, 3.269, -5.387], [-6.157, 4.354, -3.848], [-4.618, 5.442, -3.848], [-3.079, 4.354, -3.848], [-1.539, 5.442, -3.848], [-9.236, 4.354, -3.848], [-7.696, 5.442, -3.848], [0.0, 4.354, -3.848], [-1.539, 1.088, -3.848], [-4.618, 6.531, -2.309], [-6.157, 3.265, -2.309], [-4.618, 2.177, -2.309], [-3.079, 3.265, -2.309], [-7.696, 6.531, -2.309], [-6.157, 7.619, -2.309], [-1.539, 2.177, -2.309], [0.0, 3.265, -2.309], [-6.157, 4.354, -0.77], [-4.618, 5.442, -0.77], [-3.079, 4.354, -0.77], [-1.539, 5.442, -0.77], [-6.157, 8.708, -0.77], [-7.696, 5.442, -0.77], [0.0, 4.354, -0.77], [-1.539, 1.088, -0.77], [-4.618, 6.531, 0.77], [-6.157, 3.265, 0.77], [-4.618, 2.177, 0.77], [-3.079, 3.265, 0.77], [-7.696, 6.531, 0.77], [-6.157, 7.619, 0.77], [-1.539, 2.177, 0.77], [0.0, 3.265, 0.77], [-6.157, 4.354, 2.309], [-4.618, 5.442, 2.309], [-3.079, 4.354, 2.309], [-1.539, 5.442, 2.309], [-9.236, 4.354, 2.309], [-7.696, 5.442, 2.309], [0.0, 4.354, 2.309], [-1.539, 1.088, 2.309], [-4.618, 6.531, 3.848], [-6.157, 3.265, 3.848], [-4.618, 2.177, 3.848], [-3.079, 3.265, 3.848], [-7.696, 6.531, 3.848], [-6.157, 7.619, 3.848], [-1.539, 2.177, 3.848], [0.0, 3.265, 3.848], [-6.15, 4.366, 5.4], [-4.611, 5.453, 5.397], [-3.08, 4.356, 5.375], [-1.546, 5.44, 5.387], [-9.221, 4.356, 5.384], [-7.687, 5.462, 5.414], [-0.013, 4.341, 5.391], [-1.541, 1.059, 5.383], [-3.064, 3.218, 6.862], [-0.036, 3.214, 6.931], [-4.63, 2.189, 6.922], [-1.558, 2.1, 6.945], [1.564, 2.209, 6.968], [-6.122, 7.647, 6.939], [-4.592, 6.536, 6.964], [-6.153, 3.296, 6.953], [0.077, 0.154, 8.412], [-0.129, 4.345, 8.436], [-3.058, 4.204, 8.442], [-1.546, 5.499, 8.47], [-4.538, 5.422, 8.468], [-1.602, 1.005, 8.5], [-6.108, 4.451, 8.512], [-7.647, 5.584, 8.589], [-3.065, 6.338, 9.805], [1.68, 3.122, 9.947], [-2.698, 2.082, 10.162], [-7.742, 4.529, 10.726], [-0.659, 3.84, 11.318], [-5.331, 6.039, 11.515], [-0.974, 0.894, 12.159], [-5.574, 3.15, 12.258], [-3.114, 4.58, 12.59], [1.441, 2.391, 12.763], [-0.49, 5.923, 13.286], [-5.134, 8.131, 13.531], [-5.699, 5.244, 14.185], [-1.092, 3.062, 14.101], [-3.113, 6.554, 14.834], [1.496, 4.416, 14.825], [-3.656, 3.62, 15.412], [0.954, 1.498, 15.503], [-5.688, 7.276, 16.224], [-1.059, 5.095, 16.135], [-6.213, 4.315, 16.882], [-1.594, 2.146, 16.85], [-3.635, 5.701, 17.514], [0.971, 3.559, 17.531], [-4.165, 2.752, 18.202], [-8.787, 4.968, 18.243], [-1.614, 4.156, 18.888], [-6.195, 6.408, 18.925], [-6.707, 3.47, 19.584], [-2.121, 1.245, 19.59], [-4.16, 4.814, 20.214], [0.446, 2.694, 20.22], [-1.631, 6.126, 20.97], [-6.24, 8.478, 21.045], [-2.174, 3.182, 21.655], [-6.709, 5.637, 21.612]]}}, {"contact_face": "(101)", "contact_strains_percent": [4.7, -0.1], "area_angstrom2": 53.6, "formula": "C52Ag26Sc10Si52", "electron_barrier_eV": 0.61, "hole_barrier_eV": 1.61, "interface_energy_J_per_m2": 1.91, "k_mesh": [6, 4, 1], "largest_force_eV_per_angstrom": 0.117, "relaxation_settled": true, "thickest_mixed_layer_angstrom": 0.0, "contact_atoms": 36, "contact_atoms_over_3.6_angstrom_from_the_semiconductors": 23, "structure_from_the_learned_potential": {"lattice_angstrom": [[-3.079, 4.354, 0.0], [-9.236, -4.354, 0.0], [-4.512, -1.736, 33.133]], "species": ["Ag", "Ag", "Ag", "Ag", "Ag", "Ag", "Ag", "Sc", "Sc", "Sc", "Si", "Si", "C", "C", "C", "Si", "C", "Si", "C", "Si", "C", "Si", "C", "Si", "Si", "C", "Si", "C", "Si", "C", "Si", "C", "Si", "C", "Si", "C", "Si", "C", "Si", "C", "Si", "C", "Si", "C", "Si", "C", "Si", "C", "Si", "C", "Si", "C", "Si", "C", "Si", "C", "Si", "C", "Si", "C", "Si", "C", "Si", "C", "Si", "C", "Si", "C", "Si", "C", "Si", "C", "Si", "C", "Si", "C", "Si", "C", "Si", "C", "Si", "C", "Si", "C", "Si", "C", "Si", "C", "Si", "C", "Si", "C", "Si", "Si", "C", "Si", "C", "C", "C", "Si", "C", "C", "Si", "Si", "Si", "C", "Si", "C", "Si", "Si", "Si", "C", "C", "C", "Sc", "Ag", "Sc", "Sc", "Ag", "Ag", "Ag", "Ag", "Ag", "Ag", "Ag", "Ag", "Sc", "Sc", "Ag", "Ag", "Ag", "Ag", "Ag", "Ag", "Ag", "Ag", "Sc", "Sc", "Ag", "Ag"], "cartesian_positions_angstrom": [[-2.268, 1.118, -12.952], [-6.869, -1.183, -13.042], [-9.568, -1.092, -12.317], [-5.509, 1.064, -11.991], [-8.304, 1.631, -11.33], [-3.52, 2.591, -10.922], [-0.89, 1.082, -10.634], [-3.261, -0.614, -10.597], [-7.235, -0.724, -10.277], [-10.618, -0.006, -9.914], [-4.685, -2.126, -8.512], [-4.59, 2.277, -8.488], [-3.1, -1.096, -8.49], [-2.986, 3.252, -8.482], [-9.236, -1.052, -8.452], [-10.731, -2.228, -8.412], [-6.2, -1.054, -8.412], [-7.734, -2.14, -8.288], [-4.609, 1.1, -6.987], [-3.092, -0.024, -6.971], [-7.71, 1.108, -6.958], [-3.069, 4.307, -6.939], [-1.526, 1.024, -6.916], [-6.165, 0.036, -6.95], [-9.224, 0.004, -6.918], [-7.706, -3.31, -6.863], [-10.77, -2.191, -5.385], [-3.082, -1.085, -5.401], [-7.692, -2.163, -5.359], [-3.075, 3.244, -5.391], [-7.704, 2.191, -5.394], [-9.235, -1.092, -5.385], [-4.62, 2.174, -5.399], [-6.159, -1.064, -5.393], [-9.236, 0.0, -3.848], [-1.539, 1.088, -3.848], [-6.157, 0.0, -3.848], [-7.696, -3.265, -3.848], [-3.079, 0.0, -3.848], [-7.696, 1.088, -3.848], [-3.079, 4.354, -3.848], [-4.618, 1.088, -3.848], [-7.696, 2.177, -2.309], [-9.236, -1.088, -2.309], [-4.618, 2.177, -2.309], [-6.157, -1.088, -2.309], [-10.775, -2.177, -2.309], [-3.079, -1.088, -2.309], [-7.696, -2.177, -2.309], [-3.079, 3.265, -2.309], [-3.079, 0.0, -0.77], [-7.696, 1.088, -0.77], [-12.314, 0.0, -0.77], [-4.618, 1.088, -0.77], [-9.236, 0.0, -0.77], [-1.539, 1.088, -0.77], [-6.157, 0.0, -0.77], [-7.696, -3.265, -0.77], [-10.775, -2.177, 0.77], [-3.079, -1.088, 0.77], [-7.696, -2.177, 0.77], [-3.079, 3.265, 0.77], [-7.696, 2.177, 0.77], [-9.236, -1.088, 0.77], [-4.618, 2.177, 0.77], [-6.157, -1.088, 0.77], [-9.236, 0.0, 2.309], [-1.539, 1.088, 2.309], [-6.157, 0.0, 2.309], [-7.696, -3.265, 2.309], [-3.079, 0.0, 2.309], [-7.696, 1.088, 2.309], [-3.079, 4.354, 2.309], [-4.618, 1.088, 2.309], [-7.696, 2.177, 3.848], [-9.236, -1.088, 3.848], [-4.618, 2.177, 3.848], [-6.157, -1.088, 3.848], [-10.775, -2.177, 3.848], [-3.079, -1.088, 3.848], [-7.696, -2.177, 3.848], [-3.079, 3.265, 3.848], [-3.082, -0.004, 5.39], [-7.697, 1.084, 5.394], [-12.311, 0.001, 5.378], [-4.619, 1.086, 5.388], [-9.235, 0.001, 5.394], [-1.537, 1.082, 5.378], [-6.157, -0.005, 5.39], [-7.696, -3.26, 5.406], [-10.773, -2.187, 6.908], [-3.064, 3.256, 6.902], [-4.618, 2.181, 6.925], [-4.615, -2.181, 6.933], [-3.085, -1.092, 6.933], [-7.698, -2.169, 6.954], [-6.154, -1.093, 6.94], [-9.244, -1.084, 6.951], [-1.537, 1.028, 8.406], [-3.084, 4.32, 8.441], [-4.615, 1.104, 8.459], [-7.683, 1.059, 8.48], [-6.118, 0.012, 8.48], [-9.237, 0.017, 8.49], [-3.103, -0.016, 8.493], [-7.705, -3.246, 8.544], [-1.525, 2.07, 9.937], [-3.054, 3.191, 9.933], [-7.655, -1.913, 9.982], [-4.628, 2.217, 10.026], [-7.676, 2.153, 10.013], [-6.055, -1.016, 10.016], [-9.293, -1.047, 10.033], [-3.104, -1.057, 10.052], [-10.907, 0.114, 10.98], [-1.69, 0.206, 11.624], [-4.827, -0.108, 11.668], [-9.047, -1.842, 12.312], [-7.756, 0.889, 12.409], [-2.866, 2.473, 12.847], [-5.668, 2.505, 13.398], [-10.323, 0.464, 13.717], [-5.727, -1.516, 14.172], [-0.888, 0.515, 14.239], [-3.852, 0.518, 14.722], [-8.454, -1.482, 15.014], [-6.795, 0.84, 15.423], [-11.345, -1.466, 15.579], [-4.978, 3.02, 16.171], [-9.564, 0.929, 16.391], [-4.8, -1.186, 17.022], [-9.387, -3.372, 16.951], [-3.087, 0.99, 17.518], [-7.633, -1.037, 17.619], [-5.941, 1.279, 18.193], [-10.473, -0.951, 18.29], [-8.725, 1.279, 19.212], [-4.072, 3.453, 18.917], [-3.785, -0.992, 20.092], [-8.536, -2.882, 19.678]]}, "structure_relaxed_in_r2scan": {"lattice_angstrom": [[-3.079, 4.354, 0.0], [-9.236, -4.354, 0.0], [-4.494, -1.653, 33.069]], "species": ["Ag", "Ag", "Ag", "Ag", "Ag", "Ag", "Ag", "Sc", "Sc", "Sc", "Si", "Si", "C", "C", "C", "Si", "C", "Si", "C", "Si", "C", "Si", "C", "Si", "Si", "C", "Si", "C", "Si", "C", "Si", "C", "Si", "C", "Si", "C", "Si", "C", "Si", "C", "Si", "C", "Si", "C", "Si", "C", "Si", "C", "Si", "C", "Si", "C", "Si", "C", "Si", "C", "Si", "C", "Si", "C", "Si", "C", "Si", "C", "Si", "C", "Si", "C", "Si", "C", "Si", "C", "Si", "C", "Si", "C", "Si", "C", "Si", "C", "Si", "C", "Si", "C", "Si", "C", "Si", "C", "Si", "C", "Si", "C", "Si", "Si", "C", "Si", "C", "C", "C", "Si", "C", "C", "Si", "Si", "Si", "C", "Si", "C", "Si", "Si", "Si", "C", "C", "C", "Sc", "Ag", "Sc", "Sc", "Ag", "Ag", "Ag", "Ag", "Ag", "Ag", "Ag", "Ag", "Sc", "Sc", "Ag", "Ag", "Ag", "Ag", "Ag", "Ag", "Ag", "Ag", "Sc", "Sc", "Ag", "Ag"], "cartesian_positions_angstrom": [[-2.25, 1.023, -12.905], [-6.866, -1.26, -13.026], [-9.544, -1.223, -12.292], [-5.41, 0.957, -12.025], [-8.237, 1.57, -11.313], [-3.502, 2.567, -10.892], [-0.905, 1.004, -10.543], [-3.209, -0.767, -10.631], [-7.144, -0.774, -10.283], [-10.51, 0.001, -9.947], [-4.702, -2.122, -8.523], [-4.606, 2.308, -8.444], [-3.109, -1.087, -8.498], [-3.002, 3.263, -8.492], [-9.232, -1.042, -8.453], [-10.736, -2.213, -8.428], [-6.211, -1.066, -8.382], [-7.748, -2.169, -8.321], [-4.618, 1.104, -6.981], [-3.096, -0.008, -6.974], [-7.713, 1.112, -6.955], [-3.073, 4.33, -6.935], [-1.534, 1.047, -6.916], [-6.178, 0.034, -6.945], [-9.229, 0.014, -6.922], [-7.71, -3.295, -6.85], [-10.773, -2.183, -5.386], [-3.084, -1.078, -5.402], [-7.695, -2.159, -5.36], [-3.081, 3.251, -5.389], [-7.708, 2.196, -5.402], [-9.238, -1.087, -5.383], [-4.624, 2.181, -5.4], [-6.162, -1.062, -5.382], [-9.236, 0.0, -3.848], [-1.539, 1.088, -3.848], [-6.157, 0.0, -3.848], [-7.696, -3.265, -3.848], [-3.079, 0.0, -3.848], [-7.696, 1.088, -3.848], [-3.079, 4.354, -3.848], [-4.618, 1.088, -3.848], [-7.696, 2.177, -2.309], [-9.236, -1.088, -2.309], [-4.618, 2.177, -2.309], [-6.157, -1.088, -2.309], [-10.775, -2.177, -2.309], [-3.079, -1.088, -2.309], [-7.696, -2.177, -2.309], [-3.079, 3.265, -2.309], [-3.079, 0.0, -0.77], [-7.696, 1.088, -0.77], [-12.314, 0.0, -0.77], [-4.618, 1.088, -0.77], [-9.236, 0.0, -0.77], [-1.539, 1.088, -0.77], [-6.157, 0.0, -0.77], [-7.696, -3.265, -0.77], [-10.775, -2.177, 0.77], [-3.079, -1.088, 0.77], [-7.696, -2.177, 0.77], [-3.079, 3.265, 0.77], [-7.696, 2.177, 0.77], [-9.236, -1.088, 0.77], [-4.618, 2.177, 0.77], [-6.157, -1.088, 0.77], [-9.236, 0.0, 2.309], [-1.539, 1.088, 2.309], [-6.157, 0.0, 2.309], [-7.696, -3.265, 2.309], [-3.079, 0.0, 2.309], [-7.696, 1.088, 2.309], [-3.079, 4.354, 2.309], [-4.618, 1.088, 2.309], [-7.696, 2.177, 3.848], [-9.236, -1.088, 3.848], [-4.618, 2.177, 3.848], [-6.157, -1.088, 3.848], [-10.775, -2.177, 3.848], [-3.079, -1.088, 3.848], [-7.696, -2.177, 3.848], [-3.079, 3.265, 3.848], [-3.082, -0.001, 5.393], [-7.697, 1.085, 5.395], [-12.311, 0.003, 5.381], [-4.618, 1.09, 5.384], [-9.236, 0.003, 5.397], [-1.536, 1.086, 5.379], [-6.156, -0.003, 5.394], [-7.698, -3.257, 5.407], [-10.776, -2.182, 6.913], [-3.065, 3.265, 6.902], [-4.617, 2.182, 6.929], [-4.613, -2.174, 6.934], [-3.082, -1.089, 6.931], [-7.698, -2.165, 6.96], [-6.156, -1.091, 6.939], [-9.245, -1.079, 6.952], [-1.54, 1.043, 8.412], [-3.097, 4.32, 8.449], [-4.611, 1.111, 8.446], [-7.679, 1.067, 8.483], [-6.106, 0.018, 8.48], [-9.234, 0.022, 8.495], [-3.107, -0.01, 8.493], [-7.706, -3.237, 8.548], [-1.539, 2.051, 9.969], [-3.077, 3.196, 9.949], [-7.651, -1.898, 9.998], [-4.641, 2.171, 10.087], [-7.665, 2.173, 10.003], [-6.058, -1.009, 10.021], [-9.285, -1.046, 10.038], [-3.094, -1.047, 10.061], [-10.892, 0.105, 10.911], [-1.688, 0.22, 11.632], [-4.783, -0.108, 11.678], [-9.034, -1.835, 12.299], [-7.785, 0.917, 12.333], [-2.872, 2.476, 12.861], [-5.683, 2.519, 13.394], [-10.334, 0.462, 13.663], [-5.734, -1.543, 14.158], [-0.894, 0.507, 14.246], [-3.864, 0.504, 14.7], [-8.453, -1.512, 14.998], [-6.788, 0.813, 15.422], [-11.351, -1.472, 15.555], [-4.989, 3.013, 16.164], [-9.57, 0.908, 16.352], [-4.792, -1.191, 16.991], [-9.382, -3.388, 16.928], [-3.086, 0.992, 17.483], [-7.627, -1.058, 17.6], [-5.929, 1.245, 18.174], [-10.486, -0.967, 18.244], [-8.724, 1.281, 19.113], [-4.092, 3.447, 18.912], [-3.789, -1.063, 20.106], [-8.516, -2.897, 19.629]]}}, {"contact_face": "(110)", "contact_strains_percent": [0.9, -6.8], "area_angstrom2": 53.6, "formula": "C52Ag36Sc12Si52", "electron_barrier_eV": 0.68, "hole_barrier_eV": 1.54, "interface_energy_J_per_m2": 1.8, "rough_electron_barriers_at_the_semiconductors_upper_and_lower_faces_from_the_field_in_its_middle_eV": [0.74, 0.62], "k_mesh": [4, 4, 1], "largest_force_eV_per_angstrom": 0.074, "relaxation_settled": true, "thickest_mixed_layer_angstrom": 0.0, "contact_atoms": 48, "contact_atoms_over_3.6_angstrom_from_the_semiconductors": 35, "structure_from_the_learned_potential": {"lattice_angstrom": [[6.157, 4.354, 0.0], [-6.157, 4.354, 0.0], [3.98, -0.492, 36.5]], "species": ["Ag", "Ag", "Ag", "Ag", "Ag", "Ag", "Ag", "Ag", "Ag", "Sc", "Sc", "Sc", "C", "Si", "Si", "C", "C", "Si", "Si", "C", "Si", "C", "C", "Si", "Si", "C", "Si", "C", "C", "C", "C", "Si", "Si", "Si", "Si", "C", "Si", "C", "Si", "C", "Si", "C", "Si", "C", "Si", "C", "Si", "C", "Si", "C", "Si", "C", "Si", "C", "Si", "C", "Si", "C", "Si", "C", "Si", "C", "Si", "C", "Si", "C", "Si", "C", "Si", "C", "Si", "C", "Si", "C", "Si", "C", "Si", "C", "Si", "C", "Si", "C", "Si", "C", "Si", "C", "Si", "C", "Si", "C", "Si", "C", "Si", "C", "Si", "C", "Si", "C", "Si", "C", "Si", "Si", "C", "C", "Si", "C", "Si", "C", "C", "C", "C", "Si", "Si", "Si", "Si", "C", "Sc", "Sc", "Sc", "Ag", "Ag", "Ag", "Ag", "Ag", "Ag", "Ag", "Ag", "Ag", "Ag", "Ag", "Ag", "Sc", "Sc", "Sc", "Ag", "Ag", "Ag", "Ag", "Ag", "Ag", "Ag", "Ag", "Ag", "Ag", "Ag", "Ag", "Sc", "Sc", "Sc", "Ag", "Ag", "Ag"], "cartesian_positions_angstrom": [[1.564, 1.144, -14.751], [3.631, 5.47, -14.702], [-0.501, 5.472, -14.694], [1.566, 7.195, -13.797], [3.658, 2.817, -13.715], [-0.528, 2.816, -13.712], [1.564, 4.494, -12.956], [5.683, 4.508, -12.81], [-2.553, 4.508, -12.805], [1.569, 1.904, -11.864], [-2.726, 1.912, -11.65], [-0.301, 6.276, -11.631], [1.538, 5.47, -10.064], [-0.039, 0.111, -10.038], [-3.037, 4.456, -10.037], [-1.464, 5.436, -9.983], [4.542, 5.436, -9.974], [3.028, 4.322, -9.947], [0.048, 4.319, -9.944], [1.542, 1.101, -9.924], [1.539, 6.55, -8.522], [-0.003, 7.628, -8.523], [-3.077, 3.273, -8.518], [-1.515, 6.52, -8.482], [-1.565, 2.165, -8.478], [3.074, 3.22, -8.448], [1.54, 2.146, -8.432], [0.004, 3.219, -8.447], [1.539, 5.455, -6.956], [-1.535, 5.444, -6.93], [-1.544, 1.089, -6.928], [-0.003, -0.001, -6.94], [-3.077, 4.354, -6.939], [3.076, 4.359, -6.922], [0.002, 4.36, -6.922], [-4.619, 5.43, -6.902], [1.54, 6.531, -5.397], [0.003, 3.266, -5.389], [-1.54, 6.53, -5.388], [-3.075, 3.263, -5.399], [-1.538, 2.176, -5.387], [3.076, 3.265, -5.389], [1.539, 2.174, -5.378], [-0.002, 7.616, -5.4], [-3.079, 4.354, -3.848], [1.539, 5.442, -3.848], [0.0, 0.0, -3.848], [-1.539, 5.442, -3.848], [0.0, 4.354, -3.848], [-1.539, 1.088, -3.848], [3.079, 4.354, -3.848], [1.539, 1.088, -3.848], [-1.539, 6.531, -2.309], [-3.079, 3.265, -2.309], [1.539, 2.177, -2.309], [0.0, 7.619, -2.309], [1.539, 6.531, -2.309], [0.0, 3.265, -2.309], [-1.539, 2.177, -2.309], [3.079, 3.265, -2.309], [-6.157, 4.354, -0.77], [-1.539, 5.442, -0.77], [3.079, 4.354, -0.77], [1.539, 1.088, -0.77], [-3.079, 4.354, -0.77], [1.539, 5.442, -0.77], [0.0, 4.354, -0.77], [-1.539, 1.088, -0.77], [1.539, 2.177, 0.77], [0.0, 7.619, 0.77], [-1.539, 2.177, 0.77], [3.079, 3.265, 0.77], [-1.539, 6.531, 0.77], [-3.079, 3.265, 0.77], [1.539, 6.531, 0.77], [0.0, 3.265, 0.77], [3.079, 4.354, 2.309], [1.539, 1.088, 2.309], [0.0, 4.354, 2.309], [-1.539, 1.088, 2.309], [-6.157, 4.354, 2.309], [-1.539, 5.442, 2.309], [-3.079, 4.354, 2.309], [1.539, 5.442, 2.309], [-1.539, 2.177, 3.848], [3.079, 3.265, 3.848], [1.539, 6.531, 3.848], [0.0, 3.265, 3.848], [1.539, 2.177, 3.848], [0.0, 7.619, 3.848], [-1.539, 6.531, 3.848], [-3.079, 3.265, 3.848], [0.003, 4.351, 5.394], [-1.54, 1.087, 5.382], [-3.076, 4.362, 5.385], [1.54, 5.435, 5.368], [3.077, 4.349, 5.397], [-4.618, 5.446, 5.404], [-0.003, 0.006, 5.386], [-1.538, 5.442, 5.387], [1.537, 6.528, 6.893], [-1.527, 2.167, 6.928], [-3.078, 3.238, 6.912], [-0.004, 7.593, 6.918], [-1.552, 6.516, 6.944], [0.005, 3.256, 6.956], [1.538, 2.16, 6.983], [3.072, 3.253, 6.964], [1.536, 5.48, 8.377], [-1.501, 1.088, 8.426], [-1.58, 5.434, 8.456], [-6.15, 4.323, 8.451], [3.085, 4.463, 8.461], [-3.084, 4.296, 8.458], [-0.006, 4.446, 8.464], [-4.614, 5.433, 8.544], [-2.841, 6.44, 9.973], [-0.42, 2.081, 10.034], [1.449, 6.437, 10.264], [-2.633, 3.734, 11.136], [-0.612, 8.094, 11.135], [1.428, 3.8, 11.315], [3.532, 5.454, 12.108], [-0.648, 5.466, 12.129], [1.452, 1.074, 12.151], [3.496, 2.801, 13.063], [-0.616, 2.796, 13.081], [1.448, 7.137, 13.142], [1.443, 4.482, 14.083], [5.542, 4.474, 14.025], [-2.658, 4.479, 14.029], [-2.647, 1.828, 15.024], [1.444, 1.818, 15.02], [-0.622, 6.182, 15.026], [-4.715, 3.525, 16.006], [-0.607, 3.53, 16.008], [3.49, 3.529, 16.004], [1.442, 5.221, 16.951], [-0.61, 0.858, 16.938], [-2.665, 5.214, 16.942], [-2.658, 2.555, 17.927], [1.44, 2.554, 17.923], [-0.614, 6.907, 17.925], [3.49, 4.243, 18.866], [-4.714, 4.24, 18.863], [-0.61, 4.246, 18.868], [-0.609, 1.584, 19.837], [-2.673, 5.942, 19.854], [1.451, 5.945, 19.856], [-2.661, 3.292, 20.826], [1.439, 3.294, 20.828], [-0.615, 7.644, 20.796]]}, "structure_relaxed_in_r2scan": {"lattice_angstrom": [[6.157, 4.354, 0.0], [-6.157, 4.354, 0.0], [3.979, -0.526, 36.395]], "species": ["Ag", "Ag", "Ag", "Ag", "Ag", "Ag", "Ag", "Ag", "Ag", "Sc", "Sc", "Sc", "C", "Si", "Si", "C", "C", "Si", "Si", "C", "Si", "C", "C", "Si", "Si", "C", "Si", "C", "C", "C", "C", "Si", "Si", "Si", "Si", "C", "Si", "C", "Si", "C", "Si", "C", "Si", "C", "Si", "C", "Si", "C", "Si", "C", "Si", "C", "Si", "C", "Si", "C", "Si", "C", "Si", "C", "Si", "C", "Si", "C", "Si", "C", "Si", "C", "Si", "C", "Si", "C", "Si", "C", "Si", "C", "Si", "C", "Si", "C", "Si", "C", "Si", "C", "Si", "C", "Si", "C", "Si", "C", "Si", "C", "Si", "C", "Si", "C", "Si", "C", "Si", "C", "Si", "Si", "C", "C", "Si", "C", "Si", "C", "C", "C", "C", "Si", "Si", "Si", "Si", "C", "Sc", "Sc", "Sc", "Ag", "Ag", "Ag", "Ag", "Ag", "Ag", "Ag", "Ag", "Ag", "Ag", "Ag", "Ag", "Sc", "Sc", "Sc", "Ag", "Ag", "Ag", "Ag", "Ag", "Ag", "Ag", "Ag", "Ag", "Ag", "Ag", "Ag", "Sc", "Sc", "Sc", "Ag", "Ag", "Ag"], "cartesian_positions_angstrom": [[1.57, 1.162, -14.732], [3.631, 5.49, -14.661], [-0.497, 5.492, -14.656], [1.567, 7.199, -13.757], [3.668, 2.836, -13.654], [-0.53, 2.831, -13.655], [1.567, 4.488, -12.866], [5.721, 4.516, -12.793], [-2.578, 4.514, -12.79], [1.573, 1.869, -11.861], [-2.722, 1.939, -11.616], [-0.313, 6.302, -11.596], [1.537, 5.48, -10.067], [-0.04, 0.108, -10.073], [-3.035, 4.453, -10.07], [-1.459, 5.424, -9.971], [4.536, 5.42, -9.97], [3.018, 4.309, -9.954], [0.053, 4.315, -9.938], [1.542, 1.094, -9.92], [1.538, 6.556, -8.518], [-0.0, 7.633, -8.514], [-3.079, 3.276, -8.512], [-1.508, 6.519, -8.48], [-1.573, 2.16, -8.48], [3.074, 3.218, -8.446], [1.541, 2.142, -8.434], [0.002, 3.213, -8.444], [1.538, 5.449, -6.956], [-1.536, 5.443, -6.925], [-1.543, 1.089, -6.924], [-0.0, 0.005, -6.945], [-3.079, 4.358, -6.944], [3.079, 4.358, -6.928], [-0.002, 4.358, -6.926], [-4.618, 5.433, -6.898], [1.539, 6.529, -5.401], [0.002, 3.265, -5.388], [-1.54, 6.529, -5.39], [-3.076, 3.262, -5.399], [-1.539, 2.175, -5.389], [3.076, 3.265, -5.389], [1.539, 2.174, -5.379], [-0.002, 7.616, -5.4], [-3.079, 4.354, -3.848], [1.539, 5.442, -3.848], [0.0, 0.0, -3.848], [-1.539, 5.442, -3.848], [0.0, 4.354, -3.848], [-1.539, 1.088, -3.848], [3.079, 4.354, -3.848], [1.539, 1.088, -3.848], [-1.539, 6.531, -2.309], [-3.079, 3.265, -2.309], [1.539, 2.177, -2.309], [0.0, 7.619, -2.309], [1.539, 6.531, -2.309], [0.0, 3.265, -2.309], [-1.539, 2.177, -2.309], [3.079, 3.265, -2.309], [-6.157, 4.354, -0.77], [-1.539, 5.442, -0.77], [3.079, 4.354, -0.77], [1.539, 1.088, -0.77], [-3.079, 4.354, -0.77], [1.539, 5.442, -0.77], [0.0, 4.354, -0.77], [-1.539, 1.088, -0.77], [1.539, 2.177, 0.77], [0.0, 7.619, 0.77], [-1.539, 2.177, 0.77], [3.079, 3.265, 0.77], [-1.539, 6.531, 0.77], [-3.079, 3.265, 0.77], [1.539, 6.531, 0.77], [0.0, 3.265, 0.77], [3.079, 4.354, 2.309], [1.539, 1.088, 2.309], [0.0, 4.354, 2.309], [-1.539, 1.088, 2.309], [-6.157, 4.354, 2.309], [-1.539, 5.442, 2.309], [-3.079, 4.354, 2.309], [1.539, 5.442, 2.309], [-1.539, 2.177, 3.848], [3.079, 3.265, 3.848], [1.539, 6.531, 3.848], [0.0, 3.265, 3.848], [1.539, 2.177, 3.848], [0.0, 7.619, 3.848], [-1.539, 6.531, 3.848], [-3.079, 3.265, 3.848], [0.002, 4.357, 5.401], [-1.54, 1.092, 5.38], [-3.076, 4.364, 5.388], [1.539, 5.44, 5.368], [3.076, 4.356, 5.403], [-4.618, 5.449, 5.402], [-0.004, 0.009, 5.39], [-1.539, 5.447, 5.385], [1.536, 6.543, 6.887], [-1.525, 2.174, 6.929], [-3.076, 3.246, 6.91], [-0.008, 7.602, 6.917], [-1.553, 6.519, 6.946], [0.009, 3.264, 6.967], [1.538, 2.162, 6.984], [3.071, 3.262, 6.977], [1.535, 5.502, 8.374], [-1.507, 1.09, 8.421], [-1.578, 5.431, 8.451], [-6.148, 4.309, 8.477], [3.076, 4.486, 8.494], [-3.09, 4.277, 8.48], [0.002, 4.464, 8.494], [-4.617, 5.444, 8.546], [-2.829, 6.414, 9.953], [-0.438, 2.068, 10.014], [1.454, 6.479, 10.243], [-2.646, 3.734, 11.13], [-0.604, 8.095, 11.12], [1.443, 3.812, 11.214], [3.528, 5.452, 12.107], [-0.634, 5.459, 12.106], [1.453, 1.078, 12.126], [3.498, 2.777, 13.047], [-0.603, 2.779, 13.063], [1.448, 7.122, 13.132], [1.449, 4.462, 14.006], [5.542, 4.455, 13.964], [-2.65, 4.456, 13.964], [-2.643, 1.818, 14.997], [1.45, 1.801, 14.992], [-0.628, 6.168, 14.993], [-4.715, 3.511, 16.011], [-0.595, 3.516, 16.001], [3.486, 3.516, 16.002], [1.447, 5.215, 16.907], [-0.606, 0.85, 16.894], [-2.665, 5.203, 16.9], [-2.652, 2.55, 17.903], [1.441, 2.548, 17.902], [-0.615, 6.898, 17.897], [3.499, 4.239, 18.812], [-4.72, 4.237, 18.811], [-0.606, 4.245, 18.801], [-0.61, 1.583, 19.799], [-2.677, 5.936, 19.809], [1.46, 5.941, 19.813], [-2.663, 3.285, 20.801], [1.444, 3.284, 20.8], [-0.612, 7.636, 20.77]]}}], "notes_on_the_results": {"notes": ["the search could add or remove atoms at the chemical potentials given, as if from a reservoir, and the interface energy includes what that gained; had the two crystals been their only source, with pure elements left over, the same cells would give 2.12 J/m², or less if those elements reacted in turn"]}, "run_times": ["structure search with the learned potential PET-MAD, 3 runs (140 to 152 atoms): 587 to 919 s each on 16 vCPUs (AMD EPYC).", "r²SCAN relaxation in our DFT code, 3 runs (140 to 152 atoms): 189 to 433 s each on 16 vCPUs (Intel Xeon).", "r²SCAN single point in our DFT code (143 atoms): 691 s on 16 vCPUs (Intel Xeon).", "r²SCAN single point in our DFT code, 2 runs (140 to 152 atoms): 169 to 282 s each on 16 vCPUs (Intel Xeon)."]}